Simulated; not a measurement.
{"formula": "Ni2Pd5Pt2", "space_group": "C2/m", "property": "plasma frequency and Fermi velocity", "method": {"name": "r²SCAN", "program": "The DFT code and BoltzTraP2 26.3.1", "known_error": "In our tests on 28 metals, its plasma frequencies missed the measured ones by 13% in the median and were mostly too high, most of all in the magnets Fe and FeSn, at 1.7 and 2.6 times the measured."}, "notes": ["BoltzTraP2 interpolated the bands from 9434 irreducible k-points. The sums over the Fermi surface are at 300 K, without spin–orbit coupling. The plasma frequency is Drude's, unscreened. All electrons are taken to have one mean free path λ, which isn't calculated. Correlations that make electrons heavier are left out.", "These are the figures of the magnetic order that is given, and can change much with that order.", "The remaining notes are on the crystal's structure and ground state.", "r²SCAN can give a metal moments that are too large, or that the real one lacks, and can choose the wrong order."], "structure": {"cell": {"a": 8.533, "b": 3.878, "c": 8.18, "beta": 108.34}, "sites": [["Ni", "4i", 0.3345, 0, 0.7779], ["Pd", "2a", 0, 0, 0], ["Pd", "4i", 0.3309, 0, 0.4439], ["Pd", "4i", 0.3355, 0, 0.1104], ["Pt", "4i", 0.0036, 0, 0.6713]], "relaxed_in": "r²SCAN", "starting_structure": "a calculated one from the Alexandria database"}, "values": {"plasma_frequency_eV": 4.52, "rms_fermi_velocity_1e5_m_per_s": 3.17, "resistivity_times_mean_free_path_1e-16_ohm_m2": 9.87, "lowest_plasma_frequency_eV": 4.1, "highest_plasma_frequency_eV": 4.96, "resistivity_times_mean_free_path_along_best_axis_1e-16_ohm_m2": 8.9, "resistivity_times_mean_free_path_along_worst_axis_1e-16_ohm_m2": 11.6, "spin_polarisation_of_current_percent": 16}, "ground_state": {"method": "r²SCAN", "program": "dft", "energy_above_hull_meV_per_atom": 46, "magnetic_order": "ferromagnetic"}, "notes_on_the_results": {"notes": ["The plasma frequency is 4.96 eV at 4° from the normal to the ab plane, 4.45 along b and 4.10 at 4° from a, with a root mean square of 4.52.", "The resistivity times λ is 8.90 × 10⁻¹⁶ Ω m² at 5° from the normal to the ab plane, 9.52 along b and 11.6 at 5° from a, with a harmonic mean of 9.87.", "The mean plasma frequency is 3.44 eV for the majority spin and 2.92 eV for the minority spin, which add in squares. In these sums the two spins have 0.26 and 0.85 states per eV and atom, with root-mean-square velocities of 4.97 and 2.35 × 10⁵ m/s. With one relaxation time, the current's spin polarisation is 16%, in favour of the majority spin."]}, "run_times": {"this_property": ["r²SCAN single point with band energies, 41 runs (9 atoms, 675 k-points, spin-polarised): from 27 s (bands at 429 k-points) to 52 s (bands at 320 k-points) on 16 vCPUs (AMD EPYC), summing to 26 min.", "BoltzTraP2, band interpolation and Boltzmann transport, 3 runs (9 atoms): from 21 s (19 bands, 518 irreducible k-points) to 25 s (19 bands, 1,214 irreducible k-points) on 4 vCPUs (AMD EPYC), summing to 68 s.", "BoltzTraP2, band interpolation and Boltzmann transport, 2 runs (9 atoms, 19 bands): 55 s (3,588 irreducible k-points) and 4.6 min (9,434 irreducible k-points) on 32 vCPUs.", "Together these used 10 vCPU-hours."]}}